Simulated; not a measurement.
{"fragment": "CH3NCH", "formula": "C2H4N", "face": "Mo(111)", "about": "Part of a network of reactions for the thermal atomic layer deposition of Mo on itself. The slab was cut from the crystal at rev-vdW-DF2's lattice (a = 3.149 Å), and is 9.7 Å thick, with its lowest 50% of atoms held. In rev-vdW-DF2 its surface energy is 8% above that of the lowest face that was tried, (110). In rev-vdW-DF2's tests of this slab with Cl, CO and an adatom, a finer k-mesh than the energies' moved an energy of adsorption by up to 0.03 eV (1.5%), a wider cell (where the site was the same) by 0.010 eV (0.6%), and more held layers by 0.06 eV (3.7%), where the percentages are of those energies' mean size.", "method": "Plane-wave PAW DFT. rev-vdW-DF2 made the structures and vibrations, from starts that learned potentials proposed, and r²SCAN+rVV10, optB88-vdW and RPBE are single points on those structures. optB88-vdW is close kin to rev-vdW-DF2, so their agreement shows little, and RPBE has no dispersion, so it binds large fragments too weakly. A star marks what is adsorbed. Each fragment is alone in its cell on a clean face, where a film that grows is crowded and rough. Energies are electronic, with no zero-point energy unless they say so. The slab is Mo84, with its lowest 42 atoms held, in a cell of 1.20 nm² by 27.5 Å, with a dipole correction. Its k-mesh is 2×2 shifted for structures and 3×3 shifted for energies, which are extrapolated from a Gaussian smearing of 0.2 eV. Each energy had a search for lower electronic states. rev-vdW-DF2's also tested for a magnet, and the other methods have spin only where it found one. Free molecules and solids were relaxed in rev-vdW-DF2 too, in cells and meshes of their own, and each method has one cutoff for them and the slab. Atoms count as bonded within 1.22 times the sum of their covalent radii plus 0.1 Å, and hollows of different stacking aren't told apart. Wavenumbers are with the slab held still, so by the reduced mass the stretch of a bond to one of its atoms is too low, by up to about half where that atom is much the lighter.", "search": "The learned potential PET-MAD relaxed 112 starts, which were made by docking it at random sites. It then tried 64 changes to the lowest. Another learned potential relaxed 144 more starts. DFT relaxed 5 of the proposed structures.", "known_errors": ["Against 9 binding energies of H, O and small molecules on Ru, Rh and Ir, derived from measurements, the mean absolute error was 0.33 eV (29% of the mean size) in rev-vdW-DF2, 0.49 (43%) in r²SCAN+rVV10, 0.33 (29%) in optB88-vdW and 0.29 (25%) in RPBE. In rev-vdW-DF2, all of them were too strong. RPBE's error is mostly that of NH₃ and two alkanes, which it binds too weakly or not at all. In rev-vdW-DF2, 7 differences between them of over 0.2 eV (0.61 on average) were 25% off, and 100% had the right sign. So rev-vdW-DF2 missed our pass mark (0.2 eV and 25%, with differences under 50% off and 85% right in sign). Trends between faces are barely tested. No measured case had a halogen, a precursor or a large ligand, or was on Mo or a compound.", "A random 75 early fragments were searched again, about three times as hard and from another seed. In rev-vdW-DF2 that found a state over 0.1 eV lower (3% of a mean formation energy) in 6 of them, by at most 0.8 eV. The larger ones among them had had about 50 to 65 starts on PET-MAD, where later ones have 112."], "formation_energy_eV": {"reaction": "2 CH4(g) + NH3(g) → CH3NCH* + 3.5 H2(g)", "rev-vdW-DF2": 1.23, "r²SCAN+rVV10": 1.4, "optB88-vdW": 1.27, "RPBE": 2.51, "range": "1.28 eV, 80% of their mean size (0.17 eV without RPBE)", "signs": "agree"}, "in_rev-vdW-DF2": {"bonded": "C to 4 Mo; N to 3 Mo", "bonds_to_the_slab_Å": {"C1–Mo(s)": [2.13, 2.52, 2.54, 2.56], "N3–Mo(s)": [2.25, 2.37, 2.37]}, "own_bonds_Å": {"C1–H2": 1.14, "C1–N3": 1.42, "N3–C4": 1.48, "C4–H5": 1.1, "C4–H6": 1.1, "C4–H7": 1.1}, "bader_charge_e": -1.1, "bader_charges_e": {"C1": -0.27, "H2": -0.04, "N3": -1.14, "C4": 0.3, "H5": 0.03, "H6": 0.01, "H7": 0.01}, "work_function_eV": {"clean": 4.27, "with_it": 3.87}, "d_band_centre_of_the_bonded_atoms_when_clean_eV": -0.15, "largest_move_of_a_slab_atom_Å": 0.14, "wavenumbers_cm-1": "90 127 129 149 253 300 359 564 594 861 1067 1080 1130 1270 1386 1424 1431 2563 2896 2951 3030", "poses_and_their_eV_above_it_on_the_structures_mesh": [["C to 4 Mo; N to 3 Mo", 0.0], ["C to 2 Mo; N to 2 Mo", 0.05], ["C to 3 Mo; H to 1 Mo; N to 2 Mo", 0.18], ["C to 3 Mo; H to 1 Mo; N to 1 Mo", 0.29]], "structure_Å": "C1 0.00 0.00 0.60; H2 -0.25 0.72 1.45; N3 0.42 -1.26 1.10; C4 0.50 -1.46 2.56; H5 0.84 -2.49 2.77; H6 -0.50 -1.31 3.03; H7 1.20 -0.75 3.02; Mo(s) -0.01 -0.03 -1.53; Mo(s) -1.59 -1.92 0.02; Mo(s) 2.39 -0.54 0.02; Mo(s) -0.84 2.32 -0.01; Mo(s) 0.87 -2.60 -0.65"}, "run_times": ["a search for a fragment's poses with the learned potential PET-MAD (91 atoms): 545 s on 16 vCPUs (AMD EPYC).", "relaxations with a learned potential, and not DFT (91 atoms): 16 s on one shared H100.", "rev-vdW-DF2 relaxation of a slab, 6 runs (84 to 91 atoms): 71 to 741 s each on 16 vCPUs (AMD EPYC, Intel Xeon).", "rev-vdW-DF2 single point on a slab, with a search for lower electronic states, 3 runs (84 to 91 atoms): 73 to 595 s each on 16 vCPUs (AMD EPYC, Intel Xeon).", "r²SCAN+rVV10 single point on a slab, with a search for lower electronic states, 2 runs (84 to 91 atoms): 220 to 238 s each on 16 vCPUs (AMD EPYC).", "optB88-vdW single point on a slab, with a search for lower electronic states, 2 runs (84 to 91 atoms): 70 to 339 s each on 16 vCPUs (AMD EPYC, Intel Xeon).", "RPBE single point on a slab, with a search for lower electronic states, 2 runs (84 to 91 atoms): 80 to 229 s each on 16 vCPUs (AMD EPYC, Intel Xeon).", "a run of the DFT code that needed more memory (91 atoms): 868 s on 16 vCPUs (Intel Xeon).", "rev-vdW-DF2 single point on a slab, with a search for lower electronic states (91 atoms): 835 s on 32 vCPUs (Intel Xeon).", "rev-vdW-DF2 force constants of an adsorbate by finite differences in the DFT code, 2 runs (91 atoms): 527 to 628 s each on 16 vCPUs (AMD EPYC)."]}